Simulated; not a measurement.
{"formula": "MgPd2Zn", "space_group": "P4/mmm", "property": "plasma frequency and Fermi velocity", "method": {"name": "r²SCAN", "program": "The DFT code and BoltzTraP2 26.3.1", "known_error": "In our tests on 28 metals, its plasma frequencies missed the measured ones by 13% in the median and were mostly too high, most of all in the magnets Fe and FeSn, at 1.7 and 2.6 times the measured."}, "notes": ["BoltzTraP2 interpolated the bands from 312 irreducible k-points. The sums over the Fermi surface are at 300 K, without spin–orbit coupling. The plasma frequency is Drude's, unscreened. All electrons are taken to have one mean free path λ, which isn't calculated. Correlations that make electrons heavier are left out."], "values": {"plasma_frequency_eV": 7.04, "rms_fermi_velocity_1e5_m_per_s": 11.2, "resistivity_times_mean_free_path_1e-16_ohm_m2": 11.7, "lowest_plasma_frequency_eV": 6.26, "highest_plasma_frequency_eV": 8.38, "resistivity_times_mean_free_path_along_best_axis_1e-16_ohm_m2": 8.67, "resistivity_times_mean_free_path_along_worst_axis_1e-16_ohm_m2": 14.2}, "structure": {"cell": {"a": 2.965, "c": 6.726}, "sites": [["Mg", "1a", 0, 0, 0], ["Pd", "2h", 0.5, 0.5, 0.2645], ["Zn", "1b", 0, 0, 0.5]], "relaxed_in": "r²SCAN", "starting_structure": "a calculated one from the Open Quantum Materials Database"}, "ground_state": {"method": "r²SCAN", "program": "dft", "energy_above_hull_meV_per_atom": 14, "magnetic_order": "none"}, "notes_on_the_results": {"notes": ["The plasma frequency is 6.26 eV in the ab plane and 8.38 along c, with a root mean square of 7.04. On their own k-mesh, these sums have 0.23 states per eV and atom at the Fermi level.", "The resistivity times λ is 14.2 × 10⁻¹⁶ Ω m² in the ab plane and 8.67 along c, with a harmonic mean of 11.7.", "The remaining notes are on the crystal's structure and ground state.", "The crystal lies 14 meV per atom above another structure of this formula, one from OQMD in space group P4/mmm too but with its atoms arranged differently."]}, "run_times": {"this_property": ["r²SCAN single point with band energies, 3 runs (4 atoms, 726 k-points): from 9 s (bands at 126 k-points) to 15 s (bands at 320 k-points) on 4 vCPUs (AMD EPYC), summing to 36 s.", "BoltzTraP2, band interpolation and Boltzmann transport, 2 runs (4 atoms, 4 bands): 9 s (126 irreducible k-points) and 9 s (312 irreducible k-points) on 4 vCPUs (AMD EPYC).", "Together these used 3.6 vCPU-minutes."]}}